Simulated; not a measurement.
{"formula": "Gd2HfO5", "space_group": "Cmcm", "property": "electronic permittivity and Born charges", "method": {"name": "HSE06 perturbation theory, with the ions held, on the structure from r²SCAN, in its magnetic order", "program": "dft", "known_error": "In our tests of HSE06 on 15 magnetic insulators, beside four in which it gave no value or didn't finish, the electronic permittivity was typically 6% from the measured one, and no crystal's mean error was much over 10%, except in two compounds of Eu, whose values were 20 and 51% too high."}, "notes": ["The indices and the reflectance, at normal incidence, hold well below the gap and above the vibrations, and the polarisability is by Clausius and Mossotti's relation. A single permittivity is a mean over directions, and the single index and the reflectance follow from the mean electronic permittivity. The principal indices are listed lowest first, and the birefringence is their spread.", "Tensors have x along a and y in the plane of a and b, and a Born tensor is that of the atom at its site's listed position, with a row for each direction of the field. An element's sites are numbered in the structure's order.", "The structure's stability wasn't tested in HSE06.", "The values leave out spin–orbit coupling.", "The remaining notes are on the crystal's structure and ground state.", "The gap in r²SCAN is typically 20 to 30% too narrow, by our tests.", "r²SCAN can choose the wrong magnetic order, or give one to a crystal that really has none."], "caution": "The crystal's structure or ground state is in some doubt; see the notes after the results.", "values": {"electronic_permittivity": 3.48, "refractive_index": 1.87, "principal_refractive_indices": [1.842, 1.876, 1.88], "birefringence": 0.038, "reflectance_below_the_gap": 0.091, "electronic_polarisability_Å3_per_formula_unit": 13.8, "electronic_permittivity_tensor": [[3.39, 0, 0], [0, 3.52, 0], [0, 0, 3.53]], "born_charges_e": [{"site": "Gd", "mean": 3.69, "tensor": [[3.52, 0, 0], [0, 4.05, 0.13], [0, 0.14, 3.51]]}, {"site": "Hf", "mean": 4.91, "tensor": [[4.61, 0, 0], [0, 4.35, 0], [0, 0, 5.77]]}, {"site": "O1", "mean": -2.43, "tensor": [[-3.64, 0, 0], [0, -1.57, 0], [0, 0, -2.08]]}, {"site": "O2", "mean": -2.46, "tensor": [[-0.98, 0, 0], [0, -3.38, -0.64], [0, -0.87, -3.03]]}, {"site": "O3", "mean": -2.47, "tensor": [[-3.02, 0, 0], [0, -2.06, 0.33], [0, 0.31, -2.33]]}]}, "structure": {"cell": {"a": 4.117, "b": 11.4, "c": 10.922}, "sites": [["Gd", "8f", 0, 0.1392, 0.0676], ["Hf", "4c", 0, 0.8252, 0.25], ["O", "4c", 0, 0.2706, 0.25], ["O", "8f", 0, 0.0491, 0.6195], ["O", "8f", 0, 0.288, 0.5901]], "relaxed_in": "r²SCAN", "starting_structure": "a calculated one from the Materials Project"}, "ground_state": {"method": "r²SCAN", "program": "dft", "energy_above_hull_meV_per_atom": 55, "magnetic_order": "antiferromagnetic"}, "notes_on_the_results": {"notes": ["The remaining notes are on the crystal's structure and ground state.", "Another structure of this formula, one from the Materials Project in space group Pnma, lies 6 meV per atom below the crystal."]}, "run_times": {"this_property": ["HSE06 single point (16 atoms, 12 k-points, spin-polarised): 56 s on 16 vCPUs (AMD EPYC).", "HSE06 DFPT permittivity and Born charges with their ground state (16 atoms, 12 k-points, spin-polarised): 8.7 min on 16 vCPUs (AMD EPYC).", "Together these used 2.6 vCPU-hours."]}}